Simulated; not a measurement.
{"formula": "Ba2FeMoO6", "space_group": "Immm", "property": "magnetic ground state among collinear orders", "method": {"name": "r²SCAN+U (U = 2.5 eV on Fe and 2.7 eV on Mo)", "program": "dft", "known_error": "On oxides and halides with a U in our tests, it told rightly whether a magnet has a net moment or is an antiferromagnet in 158 of 184, missed measured ordered moments by 0.3 μB on average, and gave an order to 10 of 11 that really have none."}, "notes": ["The moments are spins alone, and a site's is that within a sphere whose radius is about 0.4 of its atom's shortest bond.", "A label such as O2 counts that element's sites, in the structure's order.", "In our tests on oxides, the gap in r²SCAN with a U missed measured ones by 0.5 eV on average, and was about as often too wide as too narrow.", "With a U, an order of the d orbitals can distort a crystal far more than it really does."], "caution": "Some of these results are doubtful; see the notes after them.", "values": {"magnetic_order": "antiferromagnetic", "kind_of_order_is_decided_in_this_method": true, "net_moment_μB_per_formula_unit": 0.0, "site_moments_μB": {"Fe": [3.52, -3.52], "O2": [0.03, -0.03]}, "list_of_orders": [{"order": "the ground state's order (spins opposed in all of the Fe–Fe pairs at 5.69 Å and 2/5 at 5.77 Å)", "energy_meV_per_magnetic_atom": -7.7}, {"order": "spins opposed in none of the Fe–Fe pairs at 5.69 Å and 3/5 at 5.77 Å", "energy_meV_per_magnetic_atom": -7.5}, {"order": "spins opposed in all of the Fe–Fe pairs at 5.69 Å and 3/5 at 5.77 Å", "energy_meV_per_magnetic_atom": -2.4}, {"order": "parallel spins", "energy_meV_per_magnetic_atom": 0}]}, "measured": ["The measured net moment is 3.9 ± 0.1 μB per formula unit, with Fe on 1.5% of the Mo sites, at 5 K, by SQUID magnetometry, on a polycrystal (Yasukawa et al., arXiv:cond-mat/0305679, 2003).", "The measured ordered moment of its Fe atoms is 4.1 ± 0.1 μB, at 10 K, by neutron diffraction, on a powder (from a paper on the web site osti.gov).", "The measured ordered moment of its Mo atoms is about 0.58 μB, antiparallel to the iron moments, at 10 K, by neutron diffraction, on a powder (from a paper on the web site osti.gov).", "A measured moment includes the orbital part, which a calculation without spin–orbit coupling leaves out.", "An ordered moment that is measured by neutrons includes the orbital part, and in an antiferromagnet is lowered by zero-point fluctuations of the spins, while a calculated one is the spin within a sphere.", "Measured on Ba2FeMoO6 (cubic double perovskite): saturation moment per atom 0.36 μB (polycrystal, slight Fe/Mo disorder, annealed 1300 C, magnetization).", "Measured on Ba2FeMoO6 (Fm-3m): saturation moment per atom 0.37 μB (polycrystal, 8 K, SQUID magnetometry)."], "structure": {"cell": {"a": 5.689, "b": 5.765, "c": 8.213}, "sites": [["Ba", "4i", 0, 0, 0.2482], ["Fe", "2b", 0, 0.5, 0.5], ["Mo", "2d", 0.5, 0, 0.5], ["O", "4j", 0.5, 0, 0.2654], ["O", "8n", 0.2394, 0.2631, 0]], "relaxed_in": "r²SCAN+U (U = 2.5 eV on Fe and 2.7 eV on Mo)", "starting_structure": "a measured one from the Crystallography Open Database"}, "ground_state": {"method": "r²SCAN+U", "program": "dft", "energy_above_hull_meV_per_atom": 0}, "notes_on_the_results": {"notes": ["By their coarse meshes of k-points, the list's energies can be several meV off.", "In a separate calculation of its elastic constants at 0 K, a strain lowered the structure's energy, so it came out mechanically unstable. These values are for it undistorted.", "The crystal's structure is within 0.1 Å of space group Fm-3m.", "The crystal's relaxation began in space group Fm-3m with 10 atoms in the primitive cell, and didn't keep that symmetry.", "Spins are opposed in all of the Fe–Fe pairs at 5.69 Å and in 2/5 at 5.77 Å. The spins form alternating (1 0 −1) layers, 4.7 Å apart. In the usual cubic axes of the undistorted crystal, they are (111) layers.", "This is the lowest state found from six collinear starts. The list's distances and energies, per Fe, are from rougher runs with fewer k-points, on the structure relaxed from parallel spins. With the two compared states relaxed and with the full k-points, this state lies 7.8 meV per Fe below parallel spins. The list leaves out further states, from +2.3 up.", "The electrons with a U may settle in several states, and this is the lowest that a search found in this cell. The orbitals with a U have less symmetry than the starting structure, and the atoms were free to follow. A run that starts from free atoms' orbitals, with high parallel spins, ends instead in a metal. Before DFT's relaxation, which may have begun from a structure that a learned potential had relaxed, that lies 38 meV per atom above the lowest state that a search of the orbitals finds."]}}